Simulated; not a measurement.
{"formula": "Rb3NbTe2Se2", "space_group": "Fmm2", "property": "band gap", "method": {"name": "HSE06, without phonons or spin–orbit coupling, but for the values that name the coupling", "program": "dft", "known_error": "In our tests on 150 semiconductors to which it gave 1 to 4 eV, HSE06 missed the measured gap by 0.3 eV on average, and was up to about 1 eV too narrow in ionic ones."}, "notes": ["The change that spin–orbit coupling makes to the gap is from HSE06 made self-consistent with it.", "In our tests on 16 gaps under 4 eV, HSE06 with the coupling was 0.2 eV narrower than measured on average, and it can be 1 eV narrower in an ionic crystal.", "Coordinates of k are in the reciprocal axes of the conventional cell."], "values": {"band_gap_eV": 2.11, "gap_type": "direct", "valence_top_at": "zone-boundary point k = (0, 0, 1)", "conduction_bottom_at": "zone-boundary point k = (0, 0, 1)", "least_direct_gap_eV": 2.11, "band_gap_with_spin_orbit_eV": 2.0, "least_direct_gap_with_spin_orbit_eV": 2.0}, "structure": {"cell": {"a": 11.036, "b": 12.873, "c": 8.757}, "sites": [["Rb", "4a", 0, 0, 0], ["Rb", "8b", 0.25, 0.25, 0.094], ["Nb", "4a", 0, 0, 0.5136], ["Te", "8c", 0, 0.1721, 0.3461], ["Se", "8d", 0.175, 0, 0.6728]], "relaxed_in": "r²SCAN+rVV10", "starting_structure": "a calculated one from the Open Quantum Materials Database"}, "ground_state": {"method": "r²SCAN+rVV10", "program": "dft", "energy_above_hull_meV_per_atom": 30, "band_gap_eV": 1.66, "band_gap_with_spin_orbit_eV": 1.57, "magnetic_order": "none"}, "run_times": {"this_property": ["HSE06 single point, 2 runs (8 atoms): 13 s (16 k-points) and 23 s (32 k-points) on 16 vCPUs (Intel Xeon).", "HSE06+SOC single point (8 atoms, 16 k-points): 36 s on 16 vCPUs (AMD EPYC).", "Together these used 19 vCPU-minutes."]}}